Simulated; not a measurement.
{"formula": "Pd6TeSe", "space_group": "Amm2", "property": "optical response and colour of a metal", "method": {"name": "r²SCAN", "program": "dft", "known_error": "In our tests on 21 metals, its reflectance near 633 nm missed the measured one by 4 percentage points in the median, but by 19 to 28 in copper, TiN and AuAl₂, and in an earlier test by 38 in VN."}, "notes": ["The spectrum is that of independent particles, without local fields or spin–orbit coupling. The free electrons' damping isn't calculated, but taken as 0.1 eV. The transitions between bands are smeared by 0.1 eV, and their lifetimes, which would smooth peaks and dips, are left out.", "A reflectance is a flat surface's at normal incidence, and the colour is that of its mirror reflection in daylight. They and ε are means over polarisations. The film is free-standing and has that mean ε, and the sunlight is AM1.5G. The sphere is far smaller than the wavelength, and a value for a range is a mean over photon energy.", "The lowest plasmon is taken as the first energy at which ε₁ rises through zero with an ε₂ under 2, or under 5 if that zero is sharp."], "values": {"unscreened_plasma_energy_of_free_electrons_eV": 3.89, "least_unscreened_plasma_energy_over_polarisations_eV": 2.97, "polarisation_of_plasmon_and_onset": "along a", "lowest_plasmon_eV": null, "interband_onset_eV": null, "reflectance_percent": {"450 nm": 52, "550 nm": 51, "633 nm": 55, "650 nm": 56}, "permittivity_at_633_nm": {"ε1": -2.9, "ε2": 16}, "interband_ε2": {"0.5 eV": 82, "0.75 eV": 46, "1 eV": 34, "1.25 eV": 25, "1.5 eV": 22, "2 eV": 16, "3 eV": 12, "5 eV": 5.7}, "plasmonic_quality_−ε1/ε2_at_633_nm": 0.17, "colour_CIELAB": {"L*": 77, "a*": 2, "b*": 0, "C*": 2}, "sunlight_absorbed_by_an_opaque_piece_percent": 40, "daylight_through_a_10_nm_film_percent": 28, "width_of_hyperbolic_range_eV": 0.0, "absorption_of_a_small_sphere_in_water_um2_per_um3": {"400 to 700 nm": 18, "700 to 1350 nm": 5.7}, "mean_interband_ε2_from_800_to_2500_nm": 37}, "structure": {"cell": {"a": 4.03, "b": 7.229, "c": 9.07}, "sites": [["Pd", "2a", 0, 0, 0], ["Pd", "2b", 0.5, 0, 0.2123], ["Pd", "4d", 0, 0.2048, 0.7195], ["Pd", "4e", 0.5, 0.2197, 0.4909], ["Te", "2a", 0, 0, 0.4078], ["Se", "2b", 0.5, 0, 0.8142]], "relaxed_in": "r²SCAN", "starting_structure": "a calculated one from the Alexandria database"}, "ground_state": {"method": "r²SCAN", "program": "dft", "energy_above_hull_meV_per_atom": 65, "magnetic_order": "none"}, "notes_on_the_results": {"notes": ["The free electrons' plasma energy is 3.89 eV (4.8 along a, 3.7 along b and 3.0 along c). The plasmon is given for light polarised along a, where the crystal conducts best. That polarisation's ε₁ first rises through zero at 2.14 eV, but with an ε₂ of 14 that is too damped to count as a plasmon. That polarisation has no plasmon up to 24 eV.", "For light polarised along a, the ε₂ of the transitions between bands is already over 1 at 0.3 eV, the lowest energy that is looked at, so no onset is given.", "At 633 nm, by axis, ε is −3.0 + 14i along a, −6.6 + 17i along b and 1.1 + 18i along c. Depending on the polarisation, it reflects 53% along a, 60% along b and 51% along c, a contrast of 9 points.", "The absorption of a small sphere of it in water has no strong, clear peak between 0.5 and 5 eV, but rises to 78 μm² per μm³ by 5 eV. The sphere's plasmon needs ε₁ near −3.5 and a small ε₂.", "From 1.42 eV to 2.49 eV, ε₁ is negative for one polarisation and positive for another, and that is the widest of several such stretches. But to count as hyperbolic it has to be larger in size than ε₂ in both, and no such range is 0.05 eV wide. Within that stretch it comes nearest at 2.33 eV, where ε is 1.2 + 16i along a, −4.1 + 13i along b and 0.07 + 18i along c."]}, "run_times": {"this_property": ["r²SCAN single point with independent-particle optics (8 atoms, 432 k-points, 216-point k-mesh for the optics, 142 bands, k·p interpolation between the k-points): 1.9 min on 4 vCPUs (AMD EPYC)."]}}